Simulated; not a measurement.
{"material": "amorphous SiO₂/largely crystalline HfO₂ with an oxide layer of 50% Be and 50% Nb", "family": "dipole layers between amorphous silica and largely crystalline hafnia", "design": {"dopant": "Nb", "codopant": "Be", "share": 50}, "added_cations_1e14_per_cm2": {"Be": 3.63, "Nb": 3.63}, "method": "Learned potentials made this structure. NEP89 quenched the two films, and PET-MAD relaxed them, and then, with every mass set to 25 u, melted the middle of the stack at 5000 K, held it at 3200 K for 4.5 ps, cooled it to 1400 K in 9 ps and then to 100 K, and relaxed it. r²SCAN at 500 eV (PAW, Γ point, dipole correction) then relaxed it for up to 12 steps, towards 0.12 eV/Å. Atoms tagged 0 stayed where the potentials put them, and those tagged 2 moved as one body. The undoped stacks' and crystalline oxides' values were calculated beforehand in the DFT code, with the same PAW files. A threshold shift is the vacuum step of a blank, which is the same stack with a layer of HfO₂, less this stack's.", "check_against_measurements": "This method missed its check: for six elements, differences between mean shifts were 0.32 V off, where 0.25 was allowed and predicting no change gives 0.44. That supports a large change's direction, and not its size. The other quantities are unchecked. No measured shift was compared for Be. No measured shift was compared for Nb.", "limits": "There is no silicon channel, gate metal or fixed charge, and the layer was put at the interface by hand. The potentials have no explicit long-range electrostatics. PET-MAD's energies favour large dipoles more than r²SCAN's do, so it probably exaggerates differences between layers. The slab's free faces can set its gap. The melt's height is fixed by an assumed volume for each oxide, which the added thickness mostly repeats.", "note": "This is one small glass. Its step scatters from glass to glass by 0.6 to 1.2 V, depending on the layer, so only the mean of many is a prediction. A state's shares are as the DFT code divides it among the atoms, and another division would give other shares.", "zero_of_the_shifts": "The blank only adds HfO₂ to HfO₂, which should shift nothing, yet its vacuum step lies 0.26 ± 0.05 V from that of the stack with no layer, for an unknown cause. So the zero of these shifts is unsure by about that much, and those from the blank were mostly more negative than the measured ones. This layer's mean shift is negative from the blank and positive from the stack with no layer, so the calculation doesn't show which way it moves a threshold.", "threshold_shift_of_all_cells_V": {"mean": -0.103, "standard_error": 0.074, "cells": 126, "mean_from_the_stack_with_no_layer": 0.166}, "r2SCAN": {"vacuum_step_hafnia_less_silica_eV": -2.838, "slab_gap_eV": 2.995, "highest_filled_state_shares": {"Si": 0.03, "O": 0.95, "Hf": 0.0, "Be": 0.02, "Nb": 0.0}, "lowest_empty_state_shares": {"Si": 0.01, "O": 0.32, "Hf": 0.08, "Be": 0.0, "Nb": 0.59}, "threshold_shift_V": 1.237, "largest_force_left_eV_per_angstrom": 0.114, "dopants": {"Be": {"effective_coordination_number": 3.07, "oxygen_bond_angstrom": 1.565, "share_of_its_oxygens_on_Si": 0.54, "share_of_its_oxygens_on_Hf": 0.31}, "Nb": {"effective_coordination_number": 3.94, "oxygen_bond_angstrom": 1.856, "share_of_its_oxygens_on_Si": 0.25, "share_of_its_oxygens_on_Hf": 0.5}}, "Si_O_Si_bridges": 43, "oxygens_on_one_Si": 10, "O_O_bonds": 0}, "structure_from_the_learned_potentials": {"cell_angstrom": [10.5, 10.5, 29.0], "elements": "Si Si Si Si O Si O O O O O O O O Si O Si O O O O Si Si O Si O Si Si O Si O Si O O Si O O Si Si O Si O O O Si O Si O O O O O O O O Si O O O Si O O O O O O Si O O O Si O O O O Hf Hf Hf O O Hf O Hf O Hf O O Hf O O Hf Hf O O Hf Hf O O Hf Hf O O O O Hf O O Hf O Hf O O Hf O O O O O O O Hf O O O O Hf Hf O O O O O Hf Hf O O O O O O O O Hf Hf O Be O Be O O O Nb O O O Be Nb O O Nb O Be O O O Nb", "tags": "1011010101001010100110011001000000101001000111001101111100101101010111101222222221111221111221211111112211122121212122121112112122111222121222221111111111111111111111", "positions_angstrom": [[5.8, 0.259, 13.37], [0.029, 0.477, 6.366], [2.844, 1.006, 12.804], [1.334, 1.12, 10.004], [0.359, 4.674, 5.727], [9.38, 2.574, 11.09], [9.82, 3.483, 7.749], [8.953, 1.18, 11.783], [0.684, 6.24, 7.937], [4.524, 1.008, 12.548], [0.181, 1.954, 5.715], [3.672, 9.9, 8.019], [10.213, 7.585, 10.09], [10.15, 7.222, 5.738], [4.552, 3.857, 9.667], [7.643, 7.976, 5.816], [10.289, 6.201, 9.27], [6.54, 6.491, 7.614], [8.519, 3.264, 5.446], [5.168, 0.101, 10.023], [8.996, 8.949, 11.933], [5.299, 6.483, 8.626], [2.772, 0.63, 7.417], [8.255, 9.306, 16.259], [8.251, 10.271, 11.401], [7.267, 3.893, 7.669], [9.726, 9.904, 8.887], [2.067, 5.085, 10.914], [4.418, 3.445, 8.118], [9.18, 8.419, 6.243], [9.658, 9.838, 5.567], [4.358, 3.107, 6.547], [4.987, 6.878, 5.535], [2.139, 1.494, 8.645], [1.951, 3.906, 13.866], [1.559, 10.446, 6.575], [2.392, 10.207, 13.593], [0.732, 6.16, 6.307], [6.57, 6.749, 6.026], [5.2, 7.996, 9.241], [3.713, 6.039, 6.198], [9.44, 8.628, 7.862], [3.912, 6.239, 7.802], [5.182, 2.758, 10.603], [4.352, 9.39, 9.416], [2.575, 6.574, 10.67], [8.556, 4.02, 8.624], [9.779, 0.637, 7.811], [1.184, 8.326, 12.103], [9.776, 6.454, 12.436], [2.232, 6.563, 5.805], [0.297, 2.3, 10.342], [5.363, 5.293, 9.725], [6.838, 10.383, 12.184], [8.368, 3.109, 9.928], [10.126, 7.828, 11.725], [7.074, 5.351, 5.376], [8.817, 5.601, 8.946], [9.459, 3.707, 12.212], [9.993, 3.36, 6.138], [0.46, 5.135, 10.411], [2.337, 1.06, 11.267], [3.708, 4.437, 5.85], [0.545, 10.182, 9.804], [3.584, 1.677, 6.458], [1.952, 4.748, 12.484], [7.146, 3.866, 6.044], [2.978, 4.069, 10.12], [3.072, 9.054, 10.372], [8.371, 10.106, 9.783], [2.72, 7.966, 11.483], [5.812, 2.971, 5.814], [2.777, 4.513, 15.086], [0.794, 6.651, 23.572], [7.798, 6.651, 23.564], [4.297, 0.032, 22.094], [6.046, 2.697, 23.194], [7.797, 0.034, 22.096], [6.046, 4.167, 21.802], [9.549, 6.696, 21.609], [9.546, 2.696, 23.201], [5.401, 3.833, 15.713], [4.023, 9.479, 18.278], [2.898, 3.513, 18.342], [0.793, 9.857, 18.214], [6.048, 6.695, 21.609], [9.547, 4.168, 21.81], [4.148, 5.228, 16.289], [2.162, 8.473, 18.678], [4.34, 2.773, 20.171], [7.822, 9.612, 18.232], [7.797, 5.282, 22.091], [7.793, 3.844, 23.622], [0.858, 5.776, 19.853], [0.797, 5.284, 22.097], [7.45, 4.49, 18.027], [9.895, 8.388, 18.433], [7.678, 5.557, 19.867], [1.041, 4.42, 18.153], [2.602, 1.863, 19.561], [9.367, 1.444, 14.797], [7.947, 2.915, 19.282], [2.543, 1.448, 21.612], [2.546, 9.42, 21.81], [9.52, 1.716, 19.572], [0.73, 0.374, 20.007], [9.48, 0.544, 17.974], [0.795, 0.034, 22.097], [6.048, 1.444, 21.611], [6.05, 7.068, 19.417], [2.543, 6.698, 21.613], [0.258, 3.05, 16.857], [4.297, 5.283, 22.093], [9.522, 5.301, 18.037], [4.298, 6.649, 23.567], [6.042, 5.922, 17.733], [9.546, 9.419, 21.805], [4.297, 3.842, 23.62], [4.322, 5.419, 19.858], [6.047, 9.416, 21.805], [6.05, 1.758, 19.521], [7.771, 0.368, 19.968], [4.466, 0.328, 19.855], [0.796, 1.402, 23.572], [2.523, 5.848, 17.663], [9.414, 6.753, 19.467], [2.546, 2.696, 23.197], [8.088, 3.768, 16.192], [7.795, 9.093, 23.622], [0.793, 9.094, 23.623], [5.988, 8.778, 18.156], [7.81, 8.053, 19.646], [2.731, 6.739, 19.49], [2.545, 7.947, 23.198], [4.297, 9.091, 23.621], [0.797, 3.844, 23.624], [4.288, 7.995, 19.754], [7.797, 1.402, 23.571], [0.765, 10.075, 16.253], [4.296, 1.4, 23.566], [2.547, 4.169, 21.808], [9.546, 1.447, 21.615], [6.047, 7.945, 23.194], [9.546, 7.946, 23.195], [5.672, 3.371, 18.229], [9.985, 5.074, 11.946], [4.118, 1.399, 16.14], [1.327, 8.992, 13.683], [0.383, 4.084, 14.362], [0.689, 2.944, 19.527], [6.414, 1.328, 14.456], [3.79, 8.294, 14.636], [3.768, 7.866, 12.658], [2.003, 7.95, 14.638], [10.263, 9.171, 14.004], [4.983, 1.305, 10.876], [9.67, 10.119, 15.378], [4.637, 6.684, 15.178], [3.802, 9.012, 16.417], [5.708, 2.006, 16.125], [2.546, 0.5, 18.139], [4.315, 3.928, 19.136], [2.367, 2.375, 13.549], [5.265, 9.511, 14.165], [6.472, 0.877, 17.677], [9.663, 3.148, 15.408]]}, "structure_after_r2SCAN": {"cell_angstrom": [10.5, 10.5, 29.0], "elements": "Si Si Si Si O Si O O O O O O O O Si O Si O O O O Si Si O Si O Si Si O Si O Si O O Si O O Si Si O Si O O O Si O Si O O O O O O O O Si O O O Si O O O O O O Si O O O Si O O O O Hf Hf Hf O O Hf O Hf O Hf O O Hf O O Hf Hf O O Hf Hf O O Hf Hf O O O O Hf O O Hf O Hf O O Hf O O O O O O O Hf O O O O Hf Hf O O O O O Hf Hf O O O O O O O O Hf Hf O Be O Be O O O Nb O O O Be Nb O O Nb O Be O O O Nb", "tags": "1011010101001010100110011001000000101001000111001101111100101101010111101222222221111221111221211111112211122121212122121112112122111222121222221111111111111111111111", "positions_angstrom": [[5.902, 0.224, 13.406], [0.029, 0.477, 6.366], [2.939, 0.942, 12.764], [1.367, 1.102, 10.011], [0.359, 4.674, 5.727], [9.423, 2.605, 11.101], [9.82, 3.483, 7.749], [8.966, 1.228, 11.811], [0.684, 6.24, 7.937], [4.63, 0.953, 12.562], [0.181, 1.954, 5.715], [3.672, 9.9, 8.019], [10.261, 7.583, 10.117], [10.15, 7.222, 5.738], [4.575, 3.846, 9.662], [7.643, 7.976, 5.816], [10.296, 6.204, 9.27], [6.54, 6.491, 7.614], [8.519, 3.264, 5.446], [5.235, 0.089, 10.005], [9.227, 9.053, 12.016], [5.299, 6.483, 8.626], [2.772, 0.63, 7.417], [8.649, 8.999, 16.473], [8.349, 10.28, 11.448], [7.267, 3.893, 7.669], [9.726, 9.904, 8.887], [2.103, 5.062, 10.902], [4.418, 3.445, 8.118], [9.18, 8.419, 6.243], [9.658, 9.838, 5.567], [4.358, 3.107, 6.547], [4.987, 6.878, 5.535], [2.139, 1.494, 8.645], [2.025, 3.825, 13.82], [1.559, 10.446, 6.575], [2.451, 10.189, 13.588], [0.732, 6.16, 6.307], [6.57, 6.749, 6.026], [5.223, 7.996, 9.232], [3.713, 6.039, 6.198], [9.44, 8.628, 7.862], [3.912, 6.239, 7.802], [5.224, 2.749, 10.598], [4.393, 9.394, 9.4], [2.685, 6.529, 10.696], [8.556, 4.02, 8.624], [9.779, 0.637, 7.811], [1.339, 8.251, 12.151], [9.861, 6.484, 12.464], [2.232, 6.563, 5.805], [0.352, 2.288, 10.394], [5.37, 5.289, 9.726], [6.93, 10.31, 12.231], [8.403, 3.11, 9.936], [10.253, 7.844, 11.751], [7.074, 5.351, 5.376], [8.817, 5.601, 8.946], [9.53, 3.745, 12.203], [9.993, 3.36, 6.138], [0.502, 5.15, 10.404], [2.433, 1.017, 11.231], [3.708, 4.437, 5.85], [0.562, 10.175, 9.796], [3.584, 1.677, 6.458], [1.959, 4.724, 12.484], [7.146, 3.866, 6.044], [3.003, 4.019, 10.141], [3.165, 9.036, 10.419], [8.408, 10.077, 9.836], [2.864, 7.912, 11.506], [5.812, 2.971, 5.814], [2.903, 4.41, 15.031], [1.254, 6.393, 23.752], [8.258, 6.392, 23.745], [4.758, -0.226, 22.275], [6.507, 2.438, 23.375], [8.257, -0.224, 22.276], [6.507, 3.909, 21.982], [10.009, 6.437, 21.79], [10.006, 2.438, 23.382], [5.575, 3.622, 15.902], [4.453, 9.205, 18.413], [3.32, 3.254, 18.534], [1.24, 9.58, 18.37], [6.508, 6.436, 21.79], [10.008, 3.909, 21.991], [4.278, 5.026, 16.224], [2.597, 8.186, 18.844], [4.796, 2.518, 20.334], [8.267, 9.342, 18.428], [8.258, 5.024, 22.272], [8.253, 3.586, 23.802], [1.311, 5.505, 20.041], [1.257, 5.026, 22.278], [7.89, 4.244, 18.261], [10.344, 8.13, 18.644], [8.155, 5.299, 20.103], [1.45, 4.134, 18.339], [3.07, 1.586, 19.735], [9.688, 1.191, 15.027], [8.389, 2.648, 19.52], [3.004, 1.189, 21.793], [3.006, 9.162, 21.991], [9.957, 1.434, 19.753], [1.168, 0.094, 20.184], [9.921, 0.296, 18.131], [1.255, -0.224, 22.278], [6.509, 1.186, 21.792], [6.508, 6.831, 19.617], [3.003, 6.44, 21.794], [0.675, 2.857, 16.962], [4.757, 5.024, 22.274], [9.963, 5.038, 18.228], [4.759, 6.391, 23.748], [6.618, 5.732, 17.962], [10.006, 9.16, 21.986], [4.758, 3.583, 23.801], [4.773, 5.145, 20.026], [6.508, 9.158, 21.986], [6.5, 1.506, 19.684], [8.226, 0.102, 20.152], [4.891, 0.068, 20.029], [1.256, 1.143, 23.753], [2.912, 5.584, 17.787], [9.87, 6.491, 19.656], [3.007, 2.438, 23.378], [8.375, 3.452, 16.42], [8.256, 8.834, 23.803], [1.254, 8.836, 23.803], [6.429, 8.553, 18.376], [8.273, 7.798, 19.845], [3.185, 6.454, 19.648], [3.006, 7.688, 23.379], [4.758, 8.833, 23.802], [1.257, 3.586, 23.805], [4.718, 7.724, 19.907], [8.257, 1.143, 23.752], [1.153, 9.745, 16.409], [4.756, 1.141, 23.747], [3.007, 3.91, 21.989], [10.006, 1.189, 21.796], [6.507, 7.686, 23.375], [10.006, 7.687, 23.376], [6.124, 3.12, 18.397], [10.045, 5.106, 11.959], [4.488, 1.145, 16.42], [1.556, 8.881, 13.729], [0.485, 3.895, 14.413], [1.12, 2.66, 19.685], [6.563, 1.231, 14.529], [4.077, 8.103, 14.694], [3.918, 7.8, 12.686], [2.286, 7.867, 14.713], [10.491, 8.946, 14.146], [5.071, 1.291, 10.858], [10.03, 9.849, 15.582], [4.903, 6.448, 15.124], [4.214, 8.673, 16.565], [6.044, 1.821, 16.306], [2.975, 0.228, 18.31], [4.764, 3.668, 19.276], [2.495, 2.323, 13.509], [5.37, 9.468, 14.208], [6.896, 0.656, 17.836], [9.958, 2.906, 15.602]]}, "run_times": ["melt and quench of 2 cells with the learned potential PET-MAD, 64 runs (166 atoms): 3,505 to 8,430 s each on 4 vCPUs (AMD EPYC).", "r²SCAN relaxation, 128 runs (166 atoms): 115 to 928 s each on 16 vCPUs (AMD EPYC, Intel Xeon).", "HSE06 single point, 4 runs (166 atoms): 408 to 660 s each on 16 vCPUs (AMD EPYC, Intel Xeon)."]}